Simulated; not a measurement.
{"formula": "NiPd2Cu3", "space_group": "P4/mmm", "property": "magnetocrystalline anisotropy and orbital moments", "method": {"name": "r²SCAN with spin–orbit coupling, in the projected form, by second variation, summed by tetrahedra", "program": "dft", "known_error": "On 20 ferromagnetic metals in our tests, given their measured structures and orders, it had the measured easy direction for 16 and the anisotropy constant within a factor of two for 10, but another order can reverse its sign. r²SCAN has no unique form for spins that can tilt. On 60 random magnets with small cells, in the DFT code but with smearing, older PAW data and coarser k-meshes, the spin–orbit part in its multicollinear form, which we trust less, differed from the projected form's by a median of 21%, and had the other sign for 6. In the projected form, second variation came within 10% of self-consistent runs for 56 of the 58 of those that had both."}, "notes": ["In the calculated order, spins are parallel out to 8.27 Å, and opposed in 1/3 of the Ni–Ni pairs at 8.77 Å and in half at 9.25 Å. The real crystal's pattern can be another.", "The anisotropy is for 0 K, and includes the dipolar energy. We haven't tested the orbital moments against measurements.", "An element's sites are numbered as they come in the structure.", "The remaining notes are on the crystal's structure and ground state.", "r²SCAN can give a metal moments that are too large, or that the real one lacks, and can choose the wrong order."], "caution": "The crystal's structure or ground state is in some doubt; see the notes after the results.", "structure": {"cell": {"a": 2.923, "c": 8.776}, "sites": [["Ni", "1a", 0, 0, 0], ["Pd", "2g", 0, 0, 0.3233], ["Cu", "1d", 0.5, 0.5, 0.5], ["Cu", "2h", 0.5, 0.5, 0.1476]], "relaxed_in": "r²SCAN", "starting_structure": "a calculated one from the Alexandria database"}, "values": {"anisotropy_constant_MJ_per_m3": -0.52, "anisotropy_energy_meV_per_magnetic_atom": -0.24, "easy_plane_at_right_angles_to": "c", "direction_is_clear_of_the_k_point_error": true, "orbital_moments_μB": {"spins along c": {"Ni": 0.07, "Cu2": 0.0}, "spins along a": {"Ni": 0.059, "Cu2": 0.003}}}, "ground_state": {"method": "r²SCAN", "program": "dft", "energy_above_hull_meV_per_atom": 57, "magnetic_order": "antiferromagnetic", "kind_of_order_is_decided_in_this_method": false}, "notes_on_the_results": {"notes": ["Spin–orbit coupling is added to the collinear state by second variation. In r²SCAN the spin moments within atomic spheres are Ni ±0.62, Cu2 ±0.05 μB.", "The spins lie in the plane at right angles to c. Along c they cost 0.243 meV per magnetic atom more, so K = −0.52 MJ/m³, to within about 0.02 from the k-points and how they are summed.", "In meV per magnetic atom, the energy along a less that along c is made of −0.236 from spin–orbit coupling in second variation with smearing, −0.001 from removing the smearing and −0.006 from the dipolar fields between the atoms (without a sample's shape). Half the change in each element's spin–orbit energy is Ni −0.265, Pd +0.048, Cu −0.018. That splits what two elements cause together equally between them, and would add up to the first part if second order were exact.", "Orbital moments are means over a site's atoms, projected on orthogonalised (Löwdin) atomic orbitals, in second variation, and positive where parallel to the atom's spin.", "The dipolar part is summed over the spin density of the run without spin–orbit coupling. It leaves out each atom's field on itself, taking an atom to be all the points that lie nearest to it.", "In its projected form, r²SCAN sees the spin density only along the direction that is being tested, so a tilt of the spins away from that direction has no exchange field.", "The finest k-mesh has 4,056 points. The directions' energies are summed on it by tetrahedra, which have no smearing but converge more slowly with the k-mesh. The density, the spin and orbital moments and the elements' shares have a Gaussian smearing of 0.1 eV. The PAW data and the cutoff, of 528 eV, are the defaults of the DFT code.", "The remaining notes are on the crystal's structure and ground state.", "The magnetic order is undecided, since the lowest states are too close to rank with confidence."]}, "run_times": {"this_property": ["r²SCAN single point (12 atoms, 507 k-points, spin-polarised): 28 s on 8 vCPUs (Intel Xeon).", "NumPy and SciPy, dipolar sum over the spin density: 4 s on 8 vCPUs (Intel Xeon).", "r²SCAN single point with force-theorem magnetic anisotropy, continued from the converged state (12 atoms, 507 k-points, 4,056-point k-mesh for the non-self-consistent bands, spin-polarised): 4.4 min on 8 vCPUs (Intel Xeon).", "Together these used 39 vCPU-minutes."]}}